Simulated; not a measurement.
{"material": "In₀.₃₇₅Al₀.₆₂₅Sb/MgSe₀.₁₂₅Te₀.₈₇₅ on In₀.₃₇₅Al₀.₆₂₅Sb(110)", "family": "junctions between semiconductors of different families", "design": {"substrate": "In0.375Al0.625Sb", "face": "110", "first": "In0.375Al0.625Sb", "second": "MgSe0.125Te0.875"}, "junction": "In₀.₃₇₅Al₀.₆₂₅Sb/MgSe₀.₁₂₅Te₀.₈₇₅ on In₀.₃₇₅Al₀.₆₂₅Sb(110)", "substrate": "In0.375Al0.625Sb", "face": "110", "method": "VASP. Each layer is strained to the substrate's lattice and relaxed in r²SCAN+rVV10. Its band edges are HSE06's, plus the shift that spin–orbit coupling gives the valence edge in r²SCAN. A superlattice of the two, relaxed in r²SCAN, lines them up. An alloy's conduction edge is the centre of its lowest unfolded valley. Its valence edge comes from the centre of its cell's three top levels, split again by the standard three-band formula, with its parents' calculated splitting under this strain and the cell's own strength of spin–orbit coupling.", "check_against_measurements": {"summary": "Against 14 measured junctions between families, the barrier for holes missed by 0.38 eV on average and by up to 0.75. Ten have germanium or its tin alloy as one side, six of them from one laboratory, and all ten steps came out too large in size. Only two join a III–V to a II–VI, and both came out about 0.2 eV too small. The other two, with silicon and copper chloride, came out 0.6 eV too small, and silicon-rich layers were left out of these rules after that was seen. Ten were measured on (001), where the offset depends on the interface's make-up, and all were calculated on (110). Barriers for electrons missed by 0.34 on average, their changes were no better than predicting none, and the gaps weren't scored.", "properties": {"barrier for holes": {"bar": "missed, with values 0.38 eV off on average against a bar of 0.34, though its error in a change is 0.17 where predicting no change has 0.49", "least_change_taken_as_resolved": "0.65 eV"}}, "failed": {"barrier for electrons": "an error in a change of 0.34 eV, against a bar of 0.17 and 0.33 for predicting no change"}}, "limits": "The atoms are at rest and the interfaces abrupt. Each layer is taken as coherent and uniform, whether or not it could be grown so. This method's gaps are mostly too small, by up to about 0.3 eV in cubic III–V compounds, 0.5 in cubic II–VI ones and 0.9 in ZnO, so it can close a narrow gap that is really open. Real interfaces between families mix and dope each other, which is left out. Against the centre of the top levels in cells of 256 atoms, in r²SCAN without spin–orbit coupling, an alloy's valence edge was mostly within 0.04 eV, but up to 0.12 too low in alloys of very unlike anions, whose highest, partly localised level lay up to 0.18 above it. The small cell also mixes the valleys, so the conduction edge can lie 0.3 eV above the cell's lowest level, and is then uncertain by about 0.1.", "definition": "A barrier is the step in energy that a carrier meets in passing from the first layer into the second, as the mean of the superlattice's two interfaces. For electrons it is the second layer's conduction edge less the first's, and for holes the first layer's valence edge less the second's.", "barriers_eV": {"HSE06": {"electrons": 0.26, "holes": 1.393}, "HSE06 with spin–orbit coupling": {"electrons": 0.26, "holes": 1.383}}, "alignment_as_calculated": "of type I, with both carriers in the first layer, though its smaller barrier is near enough to zero for the method's error to change the type", "first_layer": {"material": "In0.375Al0.625Sb", "cell": "one special quasirandom structure of 32 atoms", "unstrained_a_by_Vegards_law_A": 6.3, "mean_strain_in_plane_percent": 0.0, "strain_along_growth_axis_percent": -0.13, "mean_tensile_stress_in_plane_GPa": 0.1, "mean_bond_lengths_A": {"Al–Sb": 2.682, "In–Sb": 2.806}, "band_gap_eV": {"HSE06": 1.438, "HSE06 with spin–orbit coupling": 1.226}, "HSE06_valleys_above_conduction_edge_eV": {"Γ": [0.0], "L": [0.07, 0.07, 0.08, 0.08], "Δ": [0.25, 0.25, 0.2], "X": [0.3, 0.3, 0.26]}, "splitting_of_top_two_valence_bands_from_its_parents_under_this_strain_eV": 0.0, "small_cells_own_highest_level_above_the_valence_edge_eV": 0.029, "structure_before_relaxing": {"cell_A": [[8.91, 0.0, 0.0], [0.0, 12.6, 0.0], [0.0, 0.0, 8.91]], "symbols": ["In", "Sb", "In", "Sb", "Al", "Sb", "In", "Sb", "In", "Sb", "Al", "Sb", "In", "Sb", "Al", "Sb", "Al", "Sb", "Al", "Sb", "Al", "Sb", "Al", "Sb", "In", "Sb", "Al", "Sb", "Al", "Sb", "Al", "Sb"], "positions_A": [[0.0, 0.0, 1.114], [0.0, 1.575, 3.341], [2.227, 3.15, 3.341], [2.227, 4.725, 1.114], [0.0, 0.0, 5.568], [0.0, 1.575, 7.796], [2.227, 3.15, 7.796], [2.227, 4.725, 5.568], [0.0, 6.3, 1.114], [0.0, 7.875, 3.341], [2.227, 9.45, 3.341], [2.227, 11.025, 1.114], [0.0, 6.3, 5.568], [0.0, 7.875, 7.796], [2.227, 9.45, 7.796], [2.227, 11.025, 5.568], [4.455, 0.0, 1.114], [4.455, 1.575, 3.341], [6.682, 3.15, 3.341], [6.682, 4.725, 1.114], [4.455, 0.0, 5.568], [4.455, 1.575, 7.796], [6.682, 3.15, 7.796], [6.682, 4.725, 5.568], [4.455, 6.3, 1.114], [4.455, 7.875, 3.341], [6.682, 9.45, 3.341], [6.682, 11.025, 1.114], [4.455, 6.3, 5.568], [4.455, 7.875, 7.796], [6.682, 9.45, 7.796], [6.682, 11.025, 5.568]]}, "structure_after_relaxing": {"cell_A": [[8.91, 0.0, 0.0], [0.0, 12.6, 0.0], [0.0, 0.0, 8.898]], "symbols": ["In", "Sb", "In", "Sb", "Al", "Sb", "In", "Sb", "In", "Sb", "Al", "Sb", "In", "Sb", "Al", "Sb", "Al", "Sb", "Al", "Sb", "Al", "Sb", "Al", "Sb", "In", "Sb", "Al", "Sb", "Al", "Sb", "Al", "Sb"], "positions_A": [[-0.024, -0.042, 1.112], [-0.084, 1.554, 3.431], [2.258, 3.1, 3.37], [2.225, 4.727, 1.112], [-0.025, -0.041, 5.561], [-0.084, 1.554, 7.691], [2.258, 3.1, 7.753], [2.318, 4.827, 5.561], [-0.043, 6.342, 1.112], [-0.008, 8.048, 3.337], [2.257, 9.496, 3.364], [2.321, 10.974, 1.112], [-0.04, 6.341, 5.561], [-0.008, 8.048, 7.785], [2.257, 9.496, 7.758], [2.229, 11.067, 5.561], [4.481, -0.046, 1.112], [4.541, 1.457, 3.338], [6.652, 3.106, 3.365], [6.678, 4.572, 1.112], [4.48, -0.044, 5.561], [4.541, 1.457, 7.785], [6.652, 3.106, 7.758], [6.584, 4.671, 5.561], [4.492, 6.345, 1.112], [4.467, 7.952, 3.43], [6.657, 9.49, 3.364], [6.589, 10.932, 1.112], [4.488, 6.344, 5.561], [4.467, 7.952, 7.693], [6.657, 9.49, 7.758], [6.682, 11.026, 5.561]]}}, "second_layer": {"material": "MgSe0.125Te0.875", "cell": "one special quasirandom structure of 32 atoms", "unstrained_a_by_Vegards_law_A": 6.387, "mean_strain_in_plane_percent": -1.36, "strain_along_growth_axis_percent": 1.28, "mean_tensile_stress_in_plane_GPa": -0.8, "mean_bond_lengths_A": {"Mg–Se": 2.603, "Mg–Te": 2.776}, "band_gap_eV": {"HSE06": 3.091, "HSE06 with spin–orbit coupling": 2.869}, "HSE06_valleys_above_conduction_edge_eV": {"Γ": [0.0], "X": [0.34, 0.33, 0.26], "Δ": [0.5, 0.48, 0.43], "L": [1.0, 1.01, 0.86, 0.85]}, "splitting_of_top_two_valence_bands_from_its_parents_under_this_strain_eV": 0.1, "small_cells_own_highest_level_above_the_valence_edge_eV": -0.002, "structure_before_relaxing": {"cell_A": [[8.91, 0.0, 0.0], [0.0, 12.6, 0.0], [0.0, 0.0, 9.107]], "symbols": ["Mg", "Se", "Mg", "Te", "Mg", "Te", "Mg", "Se", "Mg", "Te", "Mg", "Te", "Mg", "Te", "Mg", "Te", "Mg", "Te", "Mg", "Te", "Mg", "Te", "Mg", "Te", "Mg", "Te", "Mg", "Te", "Mg", "Te", "Mg", "Te"], "positions_A": [[0.0, 0.0, 1.138], [0.0, 1.575, 3.415], [2.227, 3.15, 3.415], [2.227, 4.725, 1.138], [0.0, 0.0, 5.692], [0.0, 1.575, 7.969], [2.227, 3.15, 7.969], [2.227, 4.725, 5.692], [0.0, 6.3, 1.138], [0.0, 7.875, 3.415], [2.227, 9.45, 3.415], [2.227, 11.025, 1.138], [0.0, 6.3, 5.692], [0.0, 7.875, 7.969], [2.227, 9.45, 7.969], [2.227, 11.025, 5.692], [4.455, 0.0, 1.138], [4.455, 1.575, 3.415], [6.682, 3.15, 3.415], [6.682, 4.725, 1.138], [4.455, 0.0, 5.692], [4.455, 1.575, 7.969], [6.682, 3.15, 7.969], [6.682, 4.725, 5.692], [4.455, 6.3, 1.138], [4.455, 7.875, 3.415], [6.682, 9.45, 3.415], [6.682, 11.025, 1.138], [4.455, 6.3, 5.692], [4.455, 7.875, 7.969], [6.682, 9.45, 7.969], [6.682, 11.025, 5.692]]}, "structure_after_relaxing": {"cell_A": [[8.91, 0.0, 0.0], [0.0, 12.6, 0.0], [0.0, 0.0, 9.148]], "symbols": ["Mg", "Se", "Mg", "Te", "Mg", "Te", "Mg", "Se", "Mg", "Te", "Mg", "Te", "Mg", "Te", "Mg", "Te", "Mg", "Te", "Mg", "Te", "Mg", "Te", "Mg", "Te", "Mg", "Te", "Mg", "Te", "Mg", "Te", "Mg", "Te"], "positions_A": [[0.027, 0.145, 1.283], [0.033, 1.601, 3.455], [2.112, 3.17, 3.547], [2.207, 4.648, 1.169], [-0.005, 0.132, 5.603], [0.033, 1.563, 8.0], [2.202, 3.278, 7.886], [2.193, 4.673, 5.689], [0.015, 6.319, 1.145], [0.032, 7.827, 3.46], [2.254, 9.467, 3.432], [2.21, 11.042, 1.156], [0.104, 6.208, 5.717], [0.004, 7.825, 7.976], [2.214, 9.477, 8.005], [2.192, 11.041, 5.706], [4.439, 0.072, 1.144], [4.427, 1.617, 3.451], [6.803, 3.06, 3.432], [6.706, 4.673, 1.171], [4.444, 0.026, 5.718], [4.424, 1.616, 7.984], [6.706, 3.169, 7.998], [6.692, 4.685, 5.684], [4.443, 6.271, 1.142], [4.454, 7.807, 3.448], [6.694, 9.437, 3.442], [6.708, 11.058, 1.166], [4.32, 6.166, 5.691], [4.438, 7.811, 7.966], [6.684, 9.472, 8.003], [6.705, 11.044, 5.704]]}}, "superlattice_before_relaxing": {"cell_A": [[8.91, 0.0, 0.0], [0.0, 12.6, 0.0], [0.0, 0.0, 36.092]], "symbols": ["In", "Sb", "In", "Sb", "Al", "Sb", "In", "Sb", "In", "Sb", "Al", "Sb", "In", "Sb", "Al", "Sb", "Al", "Sb", "Al", "Sb", "Al", "Sb", "Al", "Sb", "In", "Sb", "Al", "Sb", "Al", "Sb", "Al", "Sb", "In", "Sb", "In", "Sb", "Al", "Sb", "In", "Sb", "In", "Sb", "Al", "Sb", "In", "Sb", "Al", "Sb", "Al", "Sb", "Al", "Sb", "Al", "Sb", "Al", "Sb", "In", "Sb", "Al", "Sb", "Al", "Sb", "Al", "Sb", "Mg", "Se", "Mg", "Te", "Mg", "Te", "Mg", "Se", "Mg", "Te", "Mg", "Te", "Mg", "Te", "Mg", "Te", "Mg", "Te", "Mg", "Te", "Mg", "Te", "Mg", "Te", "Mg", "Te", "Mg", "Te", "Mg", "Te", "Mg", "Te", "Mg", "Se", "Mg", "Te", "Mg", "Te", "Mg", "Se", "Mg", "Te", "Mg", "Te", "Mg", "Te", "Mg", "Te", "Mg", "Te", "Mg", "Te", "Mg", "Te", "Mg", "Te", "Mg", "Te", "Mg", "Te", "Mg", "Te", "Mg", "Te"], "positions_A": [[8.886, 12.558, 1.112], [8.826, 1.554, 3.431], [2.258, 3.1, 3.37], [2.225, 4.727, 1.112], [8.885, 12.559, 5.561], [8.826, 1.554, 7.691], [2.258, 3.1, 7.753], [2.318, 4.827, 5.561], [8.866, 6.342, 1.112], [8.902, 8.048, 3.337], [2.257, 9.496, 3.364], [2.321, 10.974, 1.112], [8.87, 6.341, 5.561], [8.902, 8.048, 7.785], [2.257, 9.496, 7.758], [2.229, 11.067, 5.561], [4.481, 12.554, 1.112], [4.541, 1.457, 3.338], [6.652, 3.106, 3.365], [6.678, 4.572, 1.112], [4.48, 12.556, 5.561], [4.541, 1.457, 7.785], [6.652, 3.106, 7.758], [6.584, 4.671, 5.561], [4.492, 6.345, 1.112], [4.467, 7.952, 3.43], [6.657, 9.49, 3.364], [6.589, 10.932, 1.112], [4.488, 6.344, 5.561], [4.467, 7.952, 7.693], [6.657, 9.49, 7.758], [6.682, 11.026, 5.561], [8.886, 12.558, 10.01], [8.826, 1.554, 12.329], [2.258, 3.1, 12.267], [2.225, 4.727, 10.01], [8.885, 12.559, 14.459], [8.826, 1.554, 16.589], [2.258, 3.1, 16.651], [2.318, 4.827, 14.459], [8.866, 6.342, 10.01], [8.902, 8.048, 12.235], [2.257, 9.496, 12.262], [2.321, 10.974, 10.01], [8.87, 6.341, 14.459], [8.902, 8.048, 16.683], [2.257, 9.496, 16.656], [2.229, 11.067, 14.459], [4.481, 12.554, 10.01], [4.541, 1.457, 12.236], [6.652, 3.106, 12.263], [6.678, 4.572, 10.01], [4.48, 12.556, 14.459], [4.541, 1.457, 16.683], [6.652, 3.106, 16.655], [6.584, 4.671, 14.459], [4.492, 6.345, 10.01], [4.467, 7.952, 12.328], [6.657, 9.49, 12.262], [6.589, 10.932, 10.01], [4.488, 6.344, 14.459], [4.467, 7.952, 16.591], [6.657, 9.49, 16.656], [6.682, 11.026, 14.459], [0.027, 0.145, 19.079], [0.033, 1.601, 21.251], [2.112, 3.17, 21.343], [2.207, 4.648, 18.965], [8.904, 0.132, 23.399], [0.033, 1.563, 25.796], [2.202, 3.278, 25.682], [2.193, 4.673, 23.485], [0.015, 6.319, 18.941], [0.032, 7.827, 21.256], [2.254, 9.467, 21.228], [2.21, 11.042, 18.952], [0.104, 6.208, 23.513], [0.004, 7.825, 25.772], [2.214, 9.477, 25.801], [2.192, 11.041, 23.502], [4.439, 0.072, 18.94], [4.427, 1.617, 21.247], [6.803, 3.06, 21.228], [6.706, 4.673, 18.966], [4.444, 0.026, 23.513], [4.424, 1.616, 25.78], [6.706, 3.169, 25.794], [6.692, 4.685, 23.48], [4.443, 6.271, 18.937], [4.454, 7.807, 21.244], [6.694, 9.437, 21.237], [6.708, 11.058, 18.961], [4.32, 6.166, 23.487], [4.438, 7.811, 25.761], [6.684, 9.472, 25.798], [6.705, 11.044, 23.5], [0.027, 0.145, 28.227], [0.033, 1.601, 30.399], [2.112, 3.17, 30.491], [2.207, 4.648, 28.113], [8.904, 0.132, 32.547], [0.033, 1.563, 34.944], [2.202, 3.278, 34.83], [2.193, 4.673, 32.633], [0.015, 6.319, 28.089], [0.032, 7.827, 30.404], [2.254, 9.467, 30.376], [2.21, 11.042, 28.1], [0.104, 6.208, 32.661], [0.004, 7.825, 34.92], [2.214, 9.477, 34.949], [2.192, 11.041, 32.65], [4.439, 0.072, 28.088], [4.427, 1.617, 30.395], [6.803, 3.06, 30.376], [6.706, 4.673, 28.115], [4.444, 0.026, 32.662], [4.424, 1.616, 34.928], [6.706, 3.169, 34.942], [6.692, 4.685, 32.628], [4.443, 6.271, 28.086], [4.454, 7.807, 30.392], [6.694, 9.437, 30.386], [6.708, 11.058, 28.11], [4.32, 6.166, 32.635], [4.438, 7.811, 34.91], [6.684, 9.472, 34.947], [6.705, 11.044, 32.648]]}, "superlattice_after_relaxing": {"cell_A": [[8.91, 0.0, 0.0], [0.0, 12.6, 0.0], [0.0, 0.0, 36.092]], "symbols": ["In", "Sb", "In", "Sb", "Al", "Sb", "In", "Sb", "In", "Sb", "Al", "Sb", "In", "Sb", "Al", "Sb", "Al", "Sb", "Al", "Sb", "Al", "Sb", "Al", "Sb", "In", "Sb", "Al", "Sb", "Al", "Sb", "Al", "Sb", "In", "Sb", "In", "Sb", "Al", "Sb", "In", "Sb", "In", "Sb", "Al", "Sb", "In", "Sb", "Al", "Sb", "Al", "Sb", "Al", "Sb", "Al", "Sb", "Al", "Sb", "In", "Sb", "Al", "Sb", "Al", "Sb", "Al", "Sb", "Mg", "Se", "Mg", "Te", "Mg", "Te", "Mg", "Se", "Mg", "Te", "Mg", "Te", "Mg", "Te", "Mg", "Te", "Mg", "Te", "Mg", "Te", "Mg", "Te", "Mg", "Te", "Mg", "Te", "Mg", "Te", "Mg", "Te", "Mg", "Te", "Mg", "Se", "Mg", "Te", "Mg", "Te", "Mg", "Se", "Mg", "Te", "Mg", "Te", "Mg", "Te", "Mg", "Te", "Mg", "Te", "Mg", "Te", "Mg", "Te", "Mg", "Te", "Mg", "Te", "Mg", "Te", "Mg", "Te", "Mg", "Te"], "positions_A": [[8.898, 12.56, 1.23], [8.827, 1.694, 3.447], [2.266, 3.237, 3.303], [2.228, 4.726, 0.941], [8.884, 12.686, 5.58], [8.825, 1.678, 7.716], [2.257, 3.231, 7.749], [2.318, 4.944, 5.53], [8.906, 6.343, 1.24], [8.908, 8.199, 3.331], [2.261, 9.647, 3.418], [2.34, 11.036, 1.15], [8.872, 6.471, 5.555], [8.905, 8.163, 7.798], [2.255, 9.618, 7.8], [2.228, 11.194, 5.616], [4.47, 12.614, 1.211], [4.547, 1.59, 3.369], [6.651, 3.246, 3.428], [6.683, 4.664, 1.184], [4.482, 12.676, 5.582], [4.543, 1.586, 7.794], [6.655, 3.231, 7.798], [6.585, 4.802, 5.617], [4.459, 6.342, 1.251], [4.463, 8.095, 3.45], [6.653, 9.646, 3.356], [6.571, 11.005, 1.069], [4.486, 6.472, 5.58], [4.465, 8.073, 7.721], [6.66, 9.609, 7.786], [6.684, 11.142, 5.583], [8.888, 12.688, 10.048], [8.827, 1.672, 12.384], [2.263, 3.227, 12.326], [2.226, 4.833, 10.038], [8.882, 12.682, 14.527], [8.804, 1.595, 16.715], [2.238, 3.118, 16.602], [2.318, 4.979, 14.521], [8.873, 6.46, 10.03], [8.906, 8.174, 12.252], [2.259, 9.621, 12.285], [2.322, 11.102, 10.04], [8.867, 6.497, 14.499], [8.907, 8.084, 16.803], [2.232, 9.528, 16.594], [2.228, 11.189, 14.479], [4.481, 12.681, 10.014], [4.544, 1.574, 12.238], [6.653, 3.225, 12.286], [6.681, 4.695, 10.043], [4.484, 12.678, 14.458], [4.562, 1.568, 16.654], [6.672, 3.168, 16.551], [6.588, 4.825, 14.452], [4.488, 6.46, 10.042], [4.465, 8.072, 12.359], [6.657, 9.611, 12.292], [6.589, 11.057, 10.038], [4.493, 6.509, 14.529], [4.462, 8.026, 16.724], [6.681, 9.532, 16.651], [6.683, 11.135, 14.502], [-0.004, 0.09, 19.062], [0.025, 1.5, 21.259], [2.111, 3.055, 21.382], [2.208, 4.616, 19.07], [8.906, 0.013, 23.383], [0.026, 1.457, 25.762], [2.215, 3.141, 25.674], [2.209, 4.56, 23.507], [-0.003, 6.273, 18.903], [0.014, 7.691, 21.283], [2.229, 9.331, 21.166], [2.208, 10.963, 18.887], [0.115, 6.08, 23.533], [0.01, 7.72, 25.768], [2.216, 9.385, 25.755], [2.197, 10.929, 23.435], [4.466, -0.019, 18.925], [4.426, 1.507, 21.242], [6.795, 2.954, 21.165], [6.686, 4.567, 18.846], [4.452, -0.086, 23.5], [4.427, 1.478, 25.781], [6.692, 3.051, 25.752], [6.696, 4.565, 23.43], [4.443, 6.256, 18.888], [4.439, 7.688, 21.264], [6.68, 9.29, 21.238], [6.707, 10.933, 18.966], [4.335, 6.054, 23.503], [4.439, 7.716, 25.75], [6.689, 9.361, 25.759], [6.707, 10.934, 23.464], [0.013, 0.035, 28.176], [0.024, 1.496, 30.334], [2.112, 3.042, 30.423], [2.212, 4.546, 28.074], [8.913, 0.016, 32.465], [0.027, 1.483, 34.839], [2.227, 3.166, 34.742], [2.208, 4.541, 32.544], [0.004, 6.196, 28.074], [0.012, 7.702, 30.389], [2.23, 9.348, 30.342], [2.199, 10.931, 28.068], [0.112, 6.064, 32.637], [0.011, 7.776, 34.835], [2.24, 9.429, 34.952], [2.196, 10.938, 32.606], [4.442, -0.061, 28.098], [4.427, 1.494, 30.404], [6.793, 2.95, 30.351], [6.693, 4.554, 28.079], [4.454, -0.097, 32.673], [4.434, 1.447, 35.016], [6.692, 3.084, 34.987], [6.693, 4.54, 32.623], [4.446, 6.173, 28.068], [4.442, 7.7, 30.373], [6.68, 9.325, 30.336], [6.708, 10.939, 28.066], [4.335, 6.026, 32.594], [4.445, 7.738, 34.81], [6.672, 9.396, 34.873], [6.714, 10.95, 32.569]]}, "run_times": ["r²SCAN+rVV10 relaxation of a strained layer in VASP, 2 runs (32 atoms): 2,588 to 6,353 s each on 16 vCPUs (AMD EPYC).", "r²SCAN and HSE06 levels of a strained layer in VASP, 2 runs (32 atoms): 1,195 to 1,216 s each on 16 vCPUs (AMD EPYC).", "r²SCAN levels of a strained layer, without and with spin–orbit coupling, in VASP, 2 runs (32 atoms): 672 to 785 s each on 16 vCPUs (AMD EPYC, Intel Xeon).", "r²SCAN relaxation of the superlattice in VASP (128 atoms): 4,434 s on 60 vCPUs (Intel Xeon)."]}